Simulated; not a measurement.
{"formula": "NiSc2NpO8", "space_group": "C2/m", "property": "band gap", "method": {"name": "HSE06, without phonons or spin–orbit coupling", "program": "dft", "known_error": "In our tests on 44 magnetic insulators of 3d metals, HSE06 missed the measured gap, mostly an edge of absorption, by 0.7 eV on average, and was usually too wide."}, "notes": ["The least direct gap is taken within one spin.", "Spin–orbit coupling, which is left out, may narrow this gap, as it does those of UO₃'s forms by 0.4 to 1.0 eV (Wei et al., 2025).", "Without it, HSE06's gaps for four of those are 0.3 to 1.3 eV wider than the measured ones.", "HSE06's band edges were sought on its k-mesh, at points where the ground state's bands lie at or near their edges, and where its own levels pointed to a narrower gap. So a place that symmetry doesn't fix is usually taken from those bands, and is only rough.", "HSE06 can hold up moments and open a false gap in a compound that is really a metal, as many with one d electron or a mixed valence are.", "HSE06 with spin–orbit coupling isn't set up here for magnets.", "Coordinates of k are in the reciprocal axes of the conventional cell.", "The remaining notes are on the crystal's structure and ground state.", "r²SCAN+U can choose the wrong magnetic order, or give one to a crystal that really has none."], "caution": "The crystal's structure or ground state is in some doubt; see the notes after the results.", "values": {"band_gap_eV": 1.88, "gap_type": "indirect", "valence_top_at": "Γ", "conduction_bottom_at": "zone-boundary point k = (1, 0, −0.5)", "least_direct_gap_eV": 2.13, "least_direct_gap_at": "near k = (0.73, 0, −0.4)", "band_gap_with_spin_orbit_eV": null, "sizes_of_the_largest_moments_within_atomic_spheres_μB": {"Ni": 0.95}}, "structure": {"cell": {"a": 6.928, "b": 6.532, "c": 6.408, "beta": 94.68}, "sites": [["Ni", "2a", 0, 0, 0], ["Sc", "4i", 0.4764, 0, 0.2286], ["Np", "2c", 0, 0, 0.5], ["O", "4g", 0, 0.291, 0], ["O", "4h", 0, 0.3034, 0.5], ["O", "4i", 0.1774, 0, 0.2373], ["O", "4i", 0.1984, 0, 0.723]], "relaxed_in": "r²SCAN+U (U = 2.4 eV on Ni)", "starting_structure": "a calculated one from the Alexandria database"}, "ground_state": {"method": "r²SCAN+U", "program": "dft", "energy_above_hull_meV_per_atom": 126, "band_gap_eV": 0.56, "band_gap_with_spin_orbit_eV": 0.49, "magnetic_order": "ferromagnetic", "kind_of_order_is_decided_in_this_method": false}, "notes_on_the_results": {"notes": ["Both edges belong to the majority spin.", "The remaining notes are on the crystal's structure and ground state.", "The magnetic order is undecided, since the lowest states are too close to rank with confidence.", "The gap depends on the order: in r²SCAN+U and on the same k-points, another state, with opposed spins and no net moment, has a gap that is 0.15 eV wider."]}, "run_times": {"this_property": ["HSE06 single point with band energies (12 atoms, 75 k-points, bands at 8 k-points, spin-polarised): 6.0 min on 16 vCPUs (Intel Xeon)."]}}